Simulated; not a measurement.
{"formula": "YMgNi17", "space_group": "R3m", "property": "plasma frequency and Fermi velocity", "method": {"name": "r²SCAN", "program": "The DFT code and BoltzTraP2 26.3.1", "known_error": "In our tests on 28 metals, its plasma frequencies missed the measured ones by 13% in the median and were mostly too high, most of all in the magnets Fe and FeSn, at 1.7 and 2.6 times the measured."}, "notes": ["BoltzTraP2 interpolated the bands from 2128 irreducible k-points. The sums over the Fermi surface are at 300 K, without spin–orbit coupling. The plasma frequency is Drude's, unscreened. All electrons are taken to have one mean free path λ, which isn't calculated. Correlations that make electrons heavier are left out.", "These are the figures of the magnetic order that is given, and can change much with that order.", "The remaining notes are on the crystal's structure and ground state.", "r²SCAN can give a metal moments that are too large, or that the real one lacks, and can choose the wrong order."], "structure": {"cell": {"a": 8.155, "c": 11.889}, "sites": [["Y", "3a", 0, 0, 0.0004], ["Mg", "3a", 0, 0, 0.3182], ["Ni", "3a", 0, 0, 0.5581], ["Ni", "3a", 0, 0, 0.756], ["Ni", "9b", 0.168, 0.832, 0.4925], ["Ni", "9b", 0.1691, 0.8309, 0.1453], ["Ni", "9b", 0.1693, 0.8307, 0.839], ["Ni", "18c", 0.04, 0.3717, 0.3255]], "relaxed_in": "r²SCAN", "starting_structure": "a calculated one from the Alexandria database"}, "values": {"plasma_frequency_eV": 3.38, "rms_fermi_velocity_1e5_m_per_s": 2.36, "resistivity_times_mean_free_path_1e-16_ohm_m2": 14.0, "lowest_plasma_frequency_eV": 3.31, "highest_plasma_frequency_eV": 3.5, "resistivity_times_mean_free_path_along_best_axis_1e-16_ohm_m2": 12.5, "resistivity_times_mean_free_path_along_worst_axis_1e-16_ohm_m2": 14.9, "spin_polarisation_of_current_percent": 50}, "ground_state": {"method": "r²SCAN", "program": "dft", "energy_above_hull_meV_per_atom": 56, "magnetic_order": "ferromagnetic"}, "notes_on_the_results": {"notes": ["The plasma frequency is 3.31 eV in the ab plane and 3.50 along c, with a root mean square of 3.38.", "The resistivity times λ is 14.9 × 10⁻¹⁶ Ω m² in the ab plane and 12.5 along c, with a harmonic mean of 14.0.", "The mean plasma frequency is 2.93 eV for the majority spin and 1.69 eV for the minority spin, which add in squares. In these sums the two spins have 0.15 and 0.79 states per eV and atom, with root-mean-square velocities of 5.07 and 1.28 × 10⁵ m/s. With one relaxation time, the current's spin polarisation is 50%, in favour of the majority spin."]}, "run_times": {"this_property": ["r²SCAN single point with band energies, 26 runs (19 atoms, 500 k-points, spin-polarised): from 39 s (bands at 50 k-points) to 3.7 min (bands at 213 k-points) on 16 vCPUs, summing to 44 min.", "BoltzTraP2, band interpolation and Boltzmann transport, 5 runs (19 atoms): from 9 s (27 bands, 50 irreducible k-points) to 49 s (29 bands, 2,128 irreducible k-points) on 4 vCPUs (AMD EPYC), summing to 93 s.", "Together these used 12 vCPU-hours."]}}